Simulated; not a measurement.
{"formula": "Cr2RhIr5", "space_group": "Amm2", "property": "magnetocrystalline anisotropy and orbital moments", "method": {"name": "r²SCAN with spin–orbit coupling, in the projected form, by second variation, summed by tetrahedra", "program": "dft", "known_error": "On 20 ferromagnetic metals in our tests, given their measured structures and orders, it had the measured easy direction for 16 and the anisotropy constant within a factor of two for 10, but another order can reverse its sign. r²SCAN has no unique form for spins that can tilt. On 60 random magnets with small cells, in the DFT code but with smearing, older PAW data and coarser k-meshes, the spin–orbit part in its multicollinear form, which we trust less, differed from the projected form's by a median of 21%, and had the other sign for 6. In the projected form, second variation came within 10% of self-consistent runs for 56 of the 58 of those that had both."}, "notes": ["The anisotropy is for 0 K, and includes the dipolar energy. We haven't tested the orbital moments against measurements.", "An element's sites are numbered as they come in the structure.", "The remaining notes are on the crystal's structure and ground state.", "r²SCAN puts the magnetic metals Cr, Fe and Co too low in energy beside many of their compounds, so one that has been made can seem unstable, most of all where that element is among its competing phases.", "r²SCAN can give a metal moments that are too large, or that the real one lacks, and can choose the wrong order."], "caution": "Some of these results are doubtful; see the notes after them.", "structure": {"cell": {"a": 4.309, "b": 5.412, "c": 9.354}, "sites": [["Cr", "2a", 0, 0, 0], ["Cr", "2b", 0.5, 0, 0.3332], ["Rh", "2a", 0, 0, 0.4986], ["Ir", "2b", 0.5, 0, 0.8344], ["Ir", "4d", 0, 0.2479, 0.2503], ["Ir", "4e", 0.5, 0.249, 0.0823]], "relaxed_in": "r²SCAN", "starting_structure": "a calculated one from the Open Quantum Materials Database"}, "values": {"anisotropy_constant_MJ_per_m3": 0.14, "anisotropy_energy_meV_per_magnetic_atom": 0.046, "easy_axis": "b", "hard_axis": "a", "direction_is_clear_of_the_k_point_error": false, "spin_magnetisation_T": 0.2, "orbital_moments_μB": {"spins along b": {"Cr1": 0.101, "Cr2": 0.058, "Rh": 0.021, "Ir1": 0.073, "Ir2": 0.084, "Ir3": 0.091}, "spins along c": {"Cr1": 0.079, "Cr2": 0.073, "Rh": 0.033, "Ir1": 0.08, "Ir2": 0.08, "Ir3": 0.084}}}, "ground_state": {"method": "r²SCAN", "program": "dft", "energy_above_hull_meV_per_atom": 38, "magnetic_order": "ferromagnetic"}, "notes_on_the_results": {"notes": ["Spin–orbit coupling is added to the collinear state by second variation. In r²SCAN the spin moments within atomic spheres are Cr1 1.98, Cr2 2.00, Rh −0.34, Ir1 −0.35, Ir2 −0.35, Ir3 −0.36 μB. The magnetic atoms are taken to be those of Cr1 and Cr2.", "The easiest direction comes out as b. Spins along c cost 0.046 meV per magnetic atom more, and along a, the hardest, 0.230. The barrier between the first two is K = 0.136 MJ/m³, to within about 0.248 from the k-points and how they are summed. K is too near its error, so which direction is easier isn't settled.", "In meV per magnetic atom, the energy along c less that along b is made of +0.003 from spin–orbit coupling in second variation with smearing, +0.043 from removing the smearing and +0.000 from the dipolar fields between the atoms (without a sample's shape). Half the change in each element's spin–orbit energy is Cr −0.050, Rh +0.020, Ir +0.085. That splits what two elements cause together equally between them, and would add up to the first part if second order were exact. Here the shares add up to +0.055, which is far from it, so they are at best a rough guide to which element causes the anisotropy.", "Orbital moments are means over a site's atoms, projected on orthogonalised (Löwdin) atomic orbitals, in second variation, and positive where parallel to the atom's spin.", "The anisotropy field 2|K|/M would be 1.72 T and the hardness 2.08, but no field, magnetic hardness or energy product is given as a value, since K's sign isn't settled.", "The elements' parts add up to far more than the first part, as second order isn't enough, so second variation may be far off a self-consistent result.", "The dipolar part is summed over the spin density of the run without spin–orbit coupling. It leaves out each atom's field on itself, taking an atom to be all the points that lie nearest to it.", "In its projected form, r²SCAN sees the spin density only along the direction that is being tested, so a tilt of the spins away from that direction has no exchange field.", "By the DFT code's own check, second variation's spin–orbit part may be off even in sign, through terms of higher order in the coupling or too coarse a k-mesh.", "The finest k-mesh has 11,907 points. The directions' energies are summed on it by tetrahedra, which have no smearing but converge more slowly with the k-mesh. The density, the spin and orbital moments and the elements' shares have a Gaussian smearing of 0.1 eV. The PAW data and the cutoff, of 627 eV, are the defaults of the DFT code."]}, "run_times": {"this_property": ["r²SCAN single point (8 atoms, 441 k-points, spin-polarised): 50 s on 4 vCPUs (Intel Xeon).", "NumPy and SciPy, dipolar sum over the spin density: 4 s on 4 vCPUs (Intel Xeon).", "r²SCAN single point with force-theorem magnetic anisotropy, continued from the converged state, 2 runs (8 atoms, 441 k-points, spin-polarised): 9.8 min (3,528-point k-mesh for the non-self-consistent bands) and 22 min (11,907-point k-mesh for the non-self-consistent bands) on 4 vCPUs (Intel Xeon).", "Together these used 2.2 vCPU-hours."]}}